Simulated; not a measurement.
{"formula": "C5H4O2S3", "space_group": "P2_1/c", "property": "effective masses", "method": {"name": "r²SCAN+rVV10 without spin–orbit coupling or phonons, as the bare bands' conductivity masses, averaged over each edge's carriers at 300 K", "program": "The DFT code and BoltzTraP2 26.3.1"}, "notes": ["A carrier's mass is the harmonic mean over directions.", "The distance to the next band is the least at one k-point, among the states within 0.1 eV of the edge.", "Values are capped at 50 mₑ. A heavier mass is only rough, and the interpolation's noise can make it far too light.", "Coordinates of k are in the reciprocal axes of the conventional cell."], "caution": "The crystal's structure or ground state is in some doubt; see the notes after the results.", "structure": {"cell": {"a": 5.447, "b": 13.156, "c": 10.831, "beta": 118.26}, "sites": [["C", "4e", 0.0737, 0.0508, 0.3688], ["C", "4e", 0.0844, 0.7024, 0.0339], ["C", "4e", 0.1051, 0.5588, 0.7117], ["C", "4e", 0.2033, 0.5602, 0.2187], ["C", "4e", 0.1946, 0.087, 0.8343], ["H", "4e", 0.1199, 0.501, 0.6431], ["H", "4e", 0.2248, 0.6256, 0.7137], ["H", "4e", 0.2068, 0.1458, 0.7661], ["H", "4e", 0.2977, 0.1132, 0.9425], ["O", "4e", 0.2377, 0.5197, 0.8537], ["O", "4e", 0.3528, 0.5007, 0.331], ["S", "4e", 0.1037, 0.703, 0.4372], ["S", "4e", 0.221, 0.1396, 0.5032], ["S", "4e", 0.3721, 0.6577, 0.181]], "relaxed_in": "r²SCAN+rVV10", "starting_structure": "a measured one from the Crystallography Open Database"}, "values": {"electron_mass_mₑ": 3.6, "electron_masses_by_direction_mₑ": {"at 13° from a": 1.8, "at 13° from the normal to the ab plane": 4.1, "along b": "over 50"}, "electron_density_of_states_mass_mₑ": 6.2, "effective_density_of_conduction_states_at_300_K_per_cm3": 3.9e+20, "conduction_bottom_at": "zone-boundary point k = (0.5, 0, 0)", "distance_to_the_next_conduction_band_eV": 0.0, "hole_mass_mₑ": 7.7, "hole_masses_by_direction_mₑ": {"along b": 4.1, "at 12° from c": 9.9, "at 12° from the normal to the bc plane": 22}, "hole_density_of_states_mass_mₑ": 8.9, "effective_density_of_valence_states_at_300_K_per_cm3": 6.7e+20, "valence_top_at": "near k = (0.37, 0.02, −0.69)", "distance_to_the_next_valence_band_eV": 0.0}, "ground_state": {"method": "r²SCAN+rVV10", "program": "dft", "energy_above_hull_meV_per_atom": 347, "magnetic_order": "none"}, "notes_on_the_results": {"notes": ["Electrons, whose edge lies at the zone-boundary point k = (0.5, 0, 0): 1.75 mₑ at 13° from a, 4.07 at 13° from the normal to the ab plane and 84 along b, with a harmonic mean of 3.62. Their density-of-states mass, with all bands and valleys, is 6.18 mₑ. At the edge's own wavevector, the next band lies 0.01 eV higher. Among the states within 0.1 eV of the edge, that vertical distance falls to zero.", "The remaining notes are on the crystal's structure and ground state.", "Its volume ends 5% smaller than in the measured structure from which it began. The calculation leaves out thermal and zero-point expansion.", "In our tests on crystals of molecules, so narrow a gap in r²SCAN+rVV10 was typically 25 to 40% narrower than HSE06's, which may itself be too narrow."], "on_the_method": {"known_error": "We have no test on crystals of molecules or on bands as narrow as its electrons' and holes', whose masses depend strongly on the functional, and whose real carriers often hop as small polarons."}}, "run_times": {"this_property": ["r²SCAN+rVV10 single point with band energies, 6 runs (56 atoms, 20 k-points): from 5 s (bands at 1 k-point) to 1.7 min (bands at 223 k-points) on 16 vCPUs, summing to 5.0 min.", "BoltzTraP2, band interpolation and Boltzmann transport (56 atoms, 8 bands, 449 irreducible k-points): 3 s on 4 vCPUs (Intel Xeon).", "Together these used 79 vCPU-minutes."]}}